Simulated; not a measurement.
{"formula": "CoSn3", "space_group": "I4_1/acd", "property": "magnetic ground state among collinear orders", "method": {"name": "r²SCAN", "program": "dft", "known_error": "On metals of V to Ni other than oxides and halides in our tests, it told rightly whether a magnet has a net moment or is an antiferromagnet in 82 of 96, made strong magnets' net moments 14% too large on average, and gave moments to 13 of 22 that have no magnetic order. Its competing phases and elements may have used one too. Put on one zero, their energies agreed within 0.13 meV per atom in nine of ten, but about one magnetic run in fifty ended in another state."}, "notes": ["The moments are spins alone, and a site's is that within a sphere whose radius is about 0.4 of its atom's shortest bond.", "The values with spin–orbit coupling rest on a further run, with no atom moved and the spins started along c. All the others leave it out.", "r²SCAN puts the magnetic metals Cr, Fe and Co too low in energy beside many of their compounds, so one that has been made can seem unstable, most of all where that element is among its competing phases. r²SCAN puts grey tin, the reference for Sn, about 0.1 eV per atom too far below white tin, the metal (against the real difference in Mehl et al., arXiv:2010.07168). So a metal's formation energy can be about 0.1 eV too high for each Sn atom, as our fit to measured intermetallics also finds, with a wide scatter. That changes its energy above the hull only where elemental Sn is a competing phase.", "r²SCAN can give a metal moments that are too large, or that the real one lacks, and can choose the wrong order."], "caution": "Some of these results are doubtful; see the notes after them.", "values": {"magnetic_order": "antiferromagnetic", "kind_of_order_is_decided_in_this_method": true, "net_moment_μB_per_formula_unit": 0.0, "site_moments_μB": {"Co": [0.99, -0.99]}, "with_spin_orbit": {"sizes_of_spin_moments_μB": {"Co": 1.02}}, "without_it_on_the_same_k_points": {"sizes_of_spin_moments_μB": {"Co": 1.02}}, "list_of_orders": [{"order": "the ground state's order (spins opposed in all of the Co–Co pairs at 2.71 Å)", "energy_meV_per_magnetic_atom": -43}, {"order": "no moments", "energy_meV_per_magnetic_atom": 0}]}, "structure": {"origin_choice": 2, "cell": {"a": 6.268, "c": 34.27}, "sites": [["Co", "16d", 0, 0.25, 0.3355], ["Sn", "16f", 0.162, 0.412, 0.125], ["Sn", "32g", 0.199, 0.0522, 0.0424]], "relaxed_in": "r²SCAN", "starting_structure": "a calculated one from the Materials Project"}, "ground_state": {"method": "r²SCAN", "program": "dft", "energy_above_hull_meV_per_atom": 91}, "notes_on_the_results": {"notes": ["By their coarse meshes of k-points, the list's energies can be several meV off.", "Spins are opposed in all of the Co–Co pairs at 2.71 Å.", "This is the lowest state found from 39 collinear starts. The list's distances and energies, per Co, are from rougher runs with fewer k-points, on one structure close to the final one. With the two compared states relaxed and with the full k-points, this state lies 30 meV per Co below the state without moments."]}}